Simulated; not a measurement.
{"formula": "Hf7ZrO16", "space_group": "P-1", "property": "point defect", "of": {"defect": "Al on Zr's site"}, "method": {"name": "r²SCAN supercell at one k-point, searched from several starting structures in PBEsol, relaxed in VASP, given its energies by single points in our DFT code, corrected for its size, and set against HSE06's band edges", "program": "VASP 6.6.1 for the supercells' structures, with our DFT code for their energies, our DFT code for the band edges and the permittivity, and pydefect 0.10.1 for the correction", "known_error": "Twenty-four acceptors' levels were 0.26 eV from measured ones on average, and mostly too deep, and localised holes were up to 0.8 eV too deep; formation energies were 0.5 eV off for Schottky and Frenkel pairs, nearly all in halides, and a like calculation of neutral oxygen vacancies was 0.8 eV off. All those tests but the oxygen vacancies' had VASP's energies for the supercells, and not our DFT code's. The cells weren't relaxed again in our DFT code, which would usually change the energies only slightly. A capture's relaxation and emission peak are more sensitive to that."}, "notes": ["Charges from +1 to −1 were calculated, in a supercell of 96 atoms whose images lie 10.2 Å apart. There, at one mean-value k-point, away from Γ, VASP relaxed nine defect structures with PBEsol, and then, with r²SCAN, the best at each charge that the defect held. A relaxation stops, often at its first step in the second functional, once it is predicted to gain under 4 meV more in the first or 8 meV in the second, and that gain is counted. One that runs out of steps may have up to 50 meV left. The size correction (after Kumagai and Oba) uses a static permittivity of 15 to 20 by axis.", "The remaining notes are on the crystal's structure and ground state.", "The gap in r²SCAN is typically 20 to 30% too narrow, by our tests."], "caution": "Some of these results are doubtful; see the notes after them.", "structure": {"cell": {"a": 8.501, "b": 8.502, "c": 9.49, "alpha": 110.88, "beta": 108.04, "gamma": 104.81}, "sites": [["Hf", "2i", 0.1248, 0.1172, 0.284], ["Hf", "2i", 0.1249, 0.6171, 0.784], ["Hf", "2i", 0.1667, 0.4087, 0.0337], ["Hf", "2i", 0.166, 0.9085, 0.5341], ["Hf", "2i", 0.3331, 0.091, 0.9659], ["Hf", "2i", 0.3327, 0.59, 0.4655], ["Hf", "2i", 0.375, 0.3833, 0.7161], ["Zr", "2i", 0.3758, 0.8832, 0.2169], ["O", "2i", 0.0886, 0.1317, 0.887], ["O", "2i", 0.0887, 0.6315, 0.387], ["O", "2i", 0.1094, 0.6458, 0.0139], ["O", "2i", 0.1103, 0.1475, 0.5154], ["O", "2i", 0.1317, 0.345, 0.2349], ["O", "2i", 0.1318, 0.8452, 0.7348], ["O", "2i", 0.2442, 0.9525, 0.3635], ["O", "2i", 0.2447, 0.4518, 0.8629], ["O", "2i", 0.2551, 0.0494, 0.1371], ["O", "2i", 0.2552, 0.5479, 0.637], ["O", "2i", 0.3667, 0.1546, 0.7648], ["O", "2i", 0.3678, 0.6529, 0.2649], ["O", "2i", 0.3896, 0.3528, 0.4847], ["O", "2i", 0.3895, 0.8528, 0.9837], ["O", "2i", 0.4098, 0.8668, 0.612], ["O", "2i", 0.4113, 0.368, 0.1122]], "relaxed_in": "r²SCAN", "starting_structure": "an ordered model of a disordered alloy, made by putting other elements into a structure from the Materials Project or the Crystallography Open Database and relaxing it with the learned potential PET-OMat"}, "values": {"host_band_gap_eV": 5.58, "stable_charges": null, "transition_levels": [{"charges": "+1/0", "above_valence_band_eV": null, "below_conduction_band_eV": null}, {"charges": "0/-1", "above_valence_band_eV": null, "below_conduction_band_eV": null}], "formation_energy_with_fermi_level_at_valence_band_top_eV": {"+1": null, "0": 2.61, "-1": 3.75}, "formation_energy_with_fermi_level_in_mid_gap_eV": 0.96, "growth_for_these_energies": {"favours_the_defect": "most", "chemical_potentials_from_elements_at_0_K_eV": {"Al": -6.62, "Zr": -9.03}, "in_equilibrium_with": ["O₂ gas at 1000 K and 1 bar", "solid ZrO₂ from the Materials Project", "solid Al₂O₃ from the Materials Project"]}, "unpaired_electrons": {"+1": null, "0": 1, "-1": 0}, "capture_of_a_carrier": {"charge_before": 0, "captures": "electron", "zero_phonon_line_eV": 4.45, "relaxation_energy_eV": 1.24, "mean_phonon_energy_meV": 51, "huang_rhys_factor": 24.3, "classical_barrier_to_nonradiative_capture_eV": 2.06, "emission_peak_if_radiative_eV": 3.2, "emission_width_at_300_K_eV": 0.68}}, "ground_state": {"method": "r²SCAN", "program": "our DFT code", "energy_above_hull_meV_per_atom": 0, "magnetic_order": "none"}, "notes_on_the_results": {"notes": ["Aligned by the mean electrostatic potential, HSE06's valence-band top lies 0.69 eV below r²SCAN's, and its conduction-band bottom 0.43 eV above r²SCAN's, whose gap is 4.46 eV with the supercell's settings. These values leave out spin–orbit coupling, which hardly changes the ground state's gap. Unless it is said below, a deep level stays put while those edges move, so its depth changes by that edge's shift.", "The formation energies and levels are from single points in our DFT code with r²SCAN, at the same k-point, on the structures that VASP relaxed: the perfect cell's and the defect's at charges of +1, 0 and −1, and also as the trapped hole distorts it. The elements' energies are our DFT code's too, as the chemical potentials are. The structures, the spins, the orbitals that decide which states count and the relaxation that follows a capture are VASP's. So are r²SCAN's own gap and band edges above, and the energy by which the perfect crystal traps a carrier, which therefore compares only roughly with the energies here.", "The level (+1/0) isn't settled, since if the localised hole comes out too deep, it comes out too near the valence band. At the level (0/−1) the hole is localised on a single O (one with 1 Al and 2 Hf neighbours). Its energy is taken from the orbital that it empties, in the distorted cell with that orbital filled, since r²SCAN would spread it out, and moves with the valence-band top from r²SCAN to HSE06.", "At a charge of −1, it has 6 O at 1.87 to 2.21 Å, where Zr had 7 O at 2.05 to 2.26 Å (of which 1 O is now 2.79 Å away). At a charge of +1, it has 6 O at 1.87 to 2.26 Å, where Zr had 7 O at 2.05 to 2.26 Å (of which 1 O is now 2.61 Å away), and lies 0.4 Å off the site, and one O atom has moved 0.8 Å off its site, and two O have formed a bond of 1.53 Å. At a charge of 0 the defect has the localised hole. 78% of its orbital is on one O. The O's bond to Al, of 1.94 Å, lengthens by 0.12 Å, and its 2 bonds to Hf, of 2.09 to 2.13 Å, lengthen by between 0.15 and 0.21 Å.", "At a charge of 0 the defect can capture an electron from the conduction-band bottom, which frees 4.45 eV. The atoms then move, by 3.0 amu^½ Å in mass-weighted distance, and give 1.24 eV to phonons, so the emission peaks at 3.20 eV. Of that relaxation, 0.32 eV is the correction for the cell's size, mostly for the ions' polarisation beyond it. The motion and its forces are only those within the cell. By the forces that set off that motion, the phonons' mean energy is 51 meV, and so the Huang–Rhys factor is 24. That makes the band 0.59 eV wide at half its height in the cold, and 0.68 eV at 300 K. The two states' parabolas cross 2.1 eV up, which is the classical barrier to capture without light. Any error in HSE06's gap passes into these energies. Stiff modes rule the phonons' mean energy, so the Huang–Rhys factor is a lower bound. The electron is taken from its band's edge, though by this method it first traps itself in this crystal, by 0.35 eV, which would lower the zero-phonon line by as much. In our tests in GaN, this method's emission peaks were 0.15 to 0.9 eV too low.", "By this method a hole also traps itself in the perfect crystal, by 0.40 eV, so no more than the rest of its depth binds it to the defect.", "O₂ is taken as no richer than at 1000 K and 1 bar, and all else is at 0 K. With the Fermi level less than 1.84 eV below the conduction-band bottom its energy is below zero, so it would form until it had pushed the Fermi level back.", "The charge 0 is stable by only 0.26 eV, which is within this method's error, so it may not be stable at all. This Al has no valence electron left to give once the defect's charge is −1, so at +1 the further holes are on the host's atoms. Only the nearest neighbours are listed, so longer bonds may be left out. HSE06 often makes so wide a gap too narrow, by a few tenths of an eV or, in the widest, by over 2 eV, so levels may lie further from one edge or both than is given, and one just inside the true gap may be missed. The edges' error also passes into the formation energies of charged states, and of those with a shallow or localised carrier.", "With two or more holes, this defect may have a lower structure than the search found, since two O atoms can then bond, and not every pair was tried. So the values that this is likeliest to change aren't given, and the others are for the structures that were found."]}, "run_times": {"this_property": ["Our DFT code, r²SCAN single point, 6 runs: from 46 s (48 atoms, 3×3×3 k-mesh) to 4.2 min (96 atoms, 1 k-point, spin-polarised) on 4 vCPUs (Intel Xeon), summing to 11 min.", "Our DFT code, HSE06 single point with band energies (48 atoms, 12 k-points, bands at 3 k-points): 4.9 min on 32 vCPUs (AMD EPYC).", "Our DFT code, r²SCAN single point with band energies, 2 runs (48 atoms, 36 k-points): 65 s (bands at 4 k-points) and 2.2 min (bands at 12 k-points) on 4 vCPUs (Intel Xeon).", "Our DFT code, r²SCAN DFPT Γ-point phonons, permittivity and Born charges with their ground state (48 atoms, 3×3×3 k-mesh, further k-points of its own for the field's response): 13 s on one H100 GPU.", "pydefect, finite-size charge corrections, 19 runs: 2 to 3 s each on 4 vCPUs, summing to 45 s.", "Its runs, timed or not, include those on the perfect crystal, and any on an element, but not those behind its hull of competing phases."]}}